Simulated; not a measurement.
{"step": "cyclo[CH(SiCl)CHCHCHCH]* → cyclo[CH(Si)CHCHCHCH]* + Cl*", "face": "IrSi(011)", "about": "Part of a network of reactions for the thermal atomic layer deposition of IrSi on itself. The slab was cut from the crystal at rev-vdW-DF2's lattice (a = 5.556, b = 3.295, c = 6.265 Å), and is 7.4 Å thick, with its lowest 50% of atoms held and Si outermost. In rev-vdW-DF2 it had the lowest surface energy, by only 1 to 3%, of 38 endings of 9 low-index faces that aren't polar, each in its smallest cell, at chemical potentials midway between those of the film's equilibria with its two neighbouring solids. In rev-vdW-DF2's tests of this slab with Cl, CO and an adatom, a finer k-mesh than the energies' moved an energy of adsorption by up to 0.03 eV (1.6%), and more held layers by 0.07 eV (4.1%), where the percentages are of those energies' mean size.", "method": "Plane-wave PAW DFT in our DFT code. rev-vdW-DF2 made the structures and vibrations, from starts that learned potentials proposed, and r²SCAN+rVV10, optB88-vdW and RPBE are single points on those structures. optB88-vdW is close kin to rev-vdW-DF2, so their agreement shows little, and RPBE has no dispersion, so it binds large fragments too weakly. A star marks what is adsorbed. Each fragment is alone in its cell on a clean face, where a film that grows is crowded and rough. Energies are electronic, with no zero-point energy unless they say so. The slab is Ir48Si48, with its lowest 48 atoms held, in a cell of 1.57 nm² by 25 Å, with a dipole correction. Its k-mesh is 2×2 shifted for structures and 2×2 shifted for energies, which are extrapolated from a Gaussian smearing of 0.2 eV. Each energy had a search for lower electronic states. rev-vdW-DF2's also tested for a magnet, and the other methods have spin only where it found one. Wavenumbers are with the slab held still, so by the reduced mass the stretch of a bond to one of its atoms is too low, by up to about half where that atom is much the lighter. Reactants and products are each at their lowest found, and apart, from runs that aren't among those timed here. Atoms count as bonded within 1.22 times the sum of their covalent radii plus 0.1 Å, and hollows of different stacking aren't told apart.", "search": "The learned potential PET-MAD began 18 scans and 40 guesses with the bonds half made, and refined the lowest, which it also tried at 24 other places. Another learned potential climbed from 32 copies of the lowest tops. DFT tried 3 of the lowest paths, and a lower one may exist. Moves between sites and conformers are taken to be faster than the step. One calculator jumped between all these structures, which is the likely cause of any warning on its trajectory's energy.", "known_errors": ["Against 15 barriers of small molecules on Ru, Rh, Ir and NiAl, derived from measurements (three are those of functionals that match molecular beams, one of them RPBE), the mean absolute error was 0.41 eV (46% of the mean size) in rev-vdW-DF2, 0.50 (55%) in r²SCAN+rVV10, 0.35 (39%) in optB88-vdW and 0.16 (18%) in RPBE. On average rev-vdW-DF2 put the 7 from the gas 0.56 eV (77%) too low, the 5 splittings on the surface 0.29 eV (31%) too low and the 3 recombinations 0.28 eV (22%) too high. In rev-vdW-DF2, 29 differences between them of over 0.2 eV (0.87 on average) were 58% off, and 86% had the right sign. So rev-vdW-DF2 missed our pass mark (0.2 eV and 25%, with differences under 50% off and 85% right in sign). RPBE met it. Trends between faces are barely tested. No measured case had a halogen, a precursor or a large ligand, or was on Mo or a silicide.", "A random 162 steps were searched again on PET-MAD alone, about three times as hard and from another seed. In rev-vdW-DF2 its top was over 0.1 eV lower (about 14% of a typical barrier) in 24, and that much higher in 11. Only 10 of the lower ones were converged saddles that lead to the products, and those were at most 0.5 eV lower.", "As a test of the program alone, VASP made r²SCAN+rVV10 single points on the same structures for 1099 steps of smaller fragments without spin. Its barriers differed from our DFT code's by a mean 0.004 eV (0.6% of their mean size), and by at most 0.03."], "outcome": "The top is a saddle that was converged on DFT's forces, with a negative curvature along its mode. DFT relaxations from its two sides gave the structures before and after it. Those could stop at 0.05 eV/Å, so either may be a shelf and no true minimum. The saddle's mode hardly changes the reacting Cl–Si distance, so it's mainly another motion, such as a turn, a slide or an approach to the slab.", "top_above_the_reactants_eV": {"r²SCAN+rVV10": 0.83, "optB88-vdW": 0.69, "RPBE": 0.47}, "reaction_energy_eV": {"rev-vdW-DF2": 0.12, "r²SCAN+rVV10": 0.27, "optB88-vdW": -0.04, "RPBE": -0.32, "range": "0.59 eV, 315% of their mean size (0.31 eV without RPBE)", "signs": "differ"}, "rates": {"about": "By transition-state theory, at kT/h over the highest in free energy of the top and the two sides, with no tunnelling, diffusion or count of equivalent paths. Where two fragments meet, a constant is per site, and is to be multiplied by both coverages. The adsorbate's atoms vibrate harmonically on a rigid slab, with imaginary modes and those under 50 cm⁻¹ raised to that, which understates the entropy of what is loosely bound.", "°C": [200, 300, 400], "forward": {"rev-vdW-DF2_zero_point_change_to_the_top_eV": -0.05, "rev-vdW-DF2_prefactor_over_the_top_at_300_°C_per_s": "2.0e+13", "log10_rate_constant_per_s": {"rev-vdW-DF2": [5.8, 7.2, 8.2], "r²SCAN+rVV10": [4.8, 6.4, 7.5], "optB88-vdW": [6.4, 7.6, 8.5], "RPBE": [8.7, 9.6, 10.2], "range": [3.9, 3.2, 2.7], "range_without_RPBE": [1.6, 1.2, 1.0]}}, "backward": {"rev-vdW-DF2_zero_point_change_to_the_top_eV": -0.02, "rev-vdW-DF2_prefactor_over_the_top_at_300_°C_per_s": "6.8e+12", "log10_rate_constant_per_s": {"rev-vdW-DF2": [6.3, 7.5, 8.3], "r²SCAN+rVV10": [6.9, 8.0, 8.7], "optB88-vdW": [5.2, 6.6, 7.5], "RPBE": [4.6, 6.0, 7.1], "range": [2.3, 2.0, 1.6], "range_without_RPBE": [1.7, 1.4, 1.2]}}}, "in_rev-vdW-DF2": {"apart": {"cyclo[CH(SiCl)CHCHCHCH]*": "Si to 2 Ir; C to 1 Si; C to 1 Ir (×3)", "Cl*": "Cl to 1 Si", "cyclo[CH(Si)CHCHCHCH]*": "Si to 3 Ir and 2 Si; C to 1 Si (×2)"}, "along_the_path": {"before": {"eV_against_the_top_on_the_structures_mesh": -0.05, "parting_Cl1–Si2_Å": 2.27, "bonded": "Cl to 1 Si; Si to 2 Ir and 2 Si; C to 1 Si; C to 1 Ir"}, "top": {"eV_against_the_top_on_the_structures_mesh": 0.0, "parting_Cl1–Si2_Å": 2.3, "bonded": "Cl to 1 Si; Si to 2 Ir and 2 Si; C to 1 Si"}, "after": {"eV_against_the_top_on_the_structures_mesh": -0.5, "parting_Cl1–Si2_Å": 3.82, "bonded": "Cl to 1 Si; Si to 3 Ir and 2 Si"}}, "at_the_top": {"bonds_to_the_slab_Å": {"Cl1–Si(s)": [2.48], "Si2–Ir(s)": [2.34, 2.38], "Si2–Si(s)": [2.72, 2.88], "C5–Si(s)": [2.03]}, "own_bonds_Å": {"Cl1–Si2": 2.3, "Si2–C3": 1.9, "C3–C5": 1.54, "C5–C7": 1.45, "C7–C9": 1.39, "C3–C11": 1.5, "C9–C11": 1.41}, "bader_charge_e": 0.12, "bader_charges_e": {"Cl1": -0.69, "Si2": 1.77, "C3": -0.62, "C5": -0.46, "C7": -0.04, "C9": -0.03, "C11": -0.07}, "work_function_eV": {"clean": 4.95, "with_it": 4.5}, "d_band_centre_of_the_bonded_atoms_when_clean_eV": -2.11, "largest_move_of_a_slab_atom_Å": 0.18, "wavenumbers_cm-1": "30i 81 97 110 132 177 188 236 299 318 333 443 541 652 717 772 796 807 898 919 930 972 1017 1046 1077 1089 1127 1228 1295 1384 1420 2839 3040 3089 3112 3122", "structure_Å": "Cl1 0.00 0.00 2.45; Si2 -1.55 0.95 1.05; C3 -2.95 1.35 2.28; H4 -2.50 1.30 3.30; C5 -3.72 2.67 2.15; H6 -3.22 3.59 2.47; C7 -5.05 2.37 2.65; H8 -5.80 3.11 2.87; C9 -5.25 0.99 2.62; H10 -6.19 0.49 2.83; C11 -4.07 0.35 2.20; H12 -3.92 -0.73 2.16; Si(s) 0.72 -0.19 0.09; Si(s) -2.42 1.72 -1.58; Ir(s) -1.70 -0.52 -0.76; Ir(s) -0.17 2.04 -0.55; Si(s) -4.10 2.88 0.16"}}, "run_times": ["a search for a fragment's poses with the learned potential PET-MAD (108 atoms): 583 s on 16 vCPUs (AMD EPYC).", "a search for a step's saddles with the learned potential PET-MAD (108 atoms): 528 s on 16 vCPUs (AMD EPYC).", "rev-vdW-DF2 search for a saddle and its ends in our DFT code, with the learned potential PET-MAD choosing the steps, 2 runs (108 atoms): 1,617 to 2,470 s each on 16 vCPUs (Intel Xeon).", "rev-vdW-DF2 relaxation of a slab in our DFT code (96 atoms): 55 s on 16 vCPUs (AMD EPYC).", "rev-vdW-DF2 single point on a slab in our DFT code, with a search for lower electronic states, 3 runs (96 to 108 atoms): 29 to 327 s each on 16 vCPUs (AMD EPYC).", "r²SCAN+rVV10 single point on a slab in our DFT code, with a search for lower electronic states, 2 runs (96 to 108 atoms): 116 to 168 s each on 16 vCPUs (AMD EPYC).", "optB88-vdW single point on a slab in our DFT code, with a search for lower electronic states, 2 runs (96 to 108 atoms): 31 to 68 s each on 16 vCPUs (AMD EPYC, Intel Xeon).", "RPBE single point on a slab in our DFT code, with a search for lower electronic states, 2 runs (96 to 108 atoms): 21 to 71 s each on 16 vCPUs (AMD EPYC, Intel Xeon).", "searches for saddles and their ends with a learned potential, and not DFT (108 atoms): 37 s on one shared H100.", "rev-vdW-DF2 force constants of an adsorbate by finite differences in our DFT code, 2 runs (108 atoms): 1,471 to 1,996 s each on 16 vCPUs (Intel Xeon)."]}